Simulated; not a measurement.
{"formula": "ScZr2Pd3", "space_group": "P4/mmm", "property": "plasma frequency and Fermi velocity", "method": {"name": "r²SCAN", "program": "The DFT code and BoltzTraP2 26.3.1", "known_error": "In our tests on 28 metals, its plasma frequencies missed the measured ones by 13% in the median and were mostly too high, most of all in the magnets Fe and FeSn, at 1.7 and 2.6 times the measured."}, "notes": ["BoltzTraP2 interpolated the bands from 1125 irreducible k-points. The sums over the Fermi surface are at 300 K, without spin–orbit coupling. The plasma frequency is Drude's, unscreened. All electrons are taken to have one mean free path λ, which isn't calculated. Correlations that make electrons heavier are left out.", "These are the figures of the magnetic order that is given, and can change much with that order."], "caution": "The crystal's structure or ground state is in some doubt; see the notes after the results.", "structure": {"cell": {"a": 3.253, "c": 10.384}, "sites": [["Sc", "1a", 0, 0, 0], ["Zr", "2g", 0, 0, 0.3307], ["Pd", "1d", 0.5, 0.5, 0.5], ["Pd", "2h", 0.5, 0.5, 0.1587]], "relaxed_in": "r²SCAN", "starting_structure": "a calculated one from the Alexandria database"}, "values": {"plasma_frequency_eV": 5.03, "rms_fermi_velocity_1e5_m_per_s": 4.64, "resistivity_times_mean_free_path_1e-16_ohm_m2": 9.68, "lowest_plasma_frequency_eV": 4.05, "highest_plasma_frequency_eV": 5.46, "resistivity_times_mean_free_path_along_best_axis_1e-16_ohm_m2": 8.27, "resistivity_times_mean_free_path_along_worst_axis_1e-16_ohm_m2": 14.7}, "ground_state": {"method": "r²SCAN", "program": "dft", "energy_above_hull_meV_per_atom": 71, "magnetic_order": "antiferromagnetic", "kind_of_order_is_decided_in_this_method": false}, "notes_on_the_results": {"notes": ["The plasma frequency is 5.46 eV in the ab plane and 4.05 along c, with a root mean square of 5.03. On their own k-mesh, these sums have 0.82 states per eV and atom at the Fermi level.", "The resistivity times λ is 8.27 × 10⁻¹⁶ Ω m² in the ab plane and 14.7 along c, with a harmonic mean of 9.68.", "The remaining notes are on the crystal's structure and ground state.", "The magnetic order is undecided, since the lowest states are too close to rank with confidence. DFT often gives a metal weak moments that the real one lacks, so this one's may not be real."]}, "run_times": {"this_property": ["r²SCAN single point with band energies (6 atoms, 768 k-points, bands at 72 k-points, spin-polarised): 39 s on 4 vCPUs (AMD EPYC).", "r²SCAN single point with band energies, 7 runs (6 atoms, 768 k-points, spin-polarised): from 17 s (bands at 180 k-points) to 75 s (bands at 320 k-points) on 16 vCPUs, summing to 3.7 min.", "BoltzTraP2, band interpolation and Boltzmann transport, 4 runs (6 atoms, 12 bands): from 13 s (72 irreducible k-points) to 20 s (1,125 irreducible k-points) on 4 vCPUs (AMD EPYC), summing to 61 s.", "Together these used 66 vCPU-minutes."]}}